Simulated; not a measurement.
{"formula": "CaHgGe", "space_group": "P6_3mc", "property": "electric field gradients and quadrupole couplings", "method": {"name": "r²SCAN", "program": "dft", "known_error": "These runs use's own PAW data, which differ from the ground state's."}, "notes": ["The gradients are for atoms at rest. Vzz is the tensor's principal value of largest size. A coupling is the size of eQVzz/h, for the isotope's tabulated quadrupole moment Q (Stone, IAEA, INDC(NDS)-0833, 2021).", "Spin–orbit coupling is left out, which can move the gradients at and beside Hg. In our tests it moved some heavy elements' by next to nothing, and Bi's in Bi₂Se₃ by over half.", "We haven't compared a gradient at Hg with measurement, so the known error doesn't cover it."], "caution": "Some of these results are doubtful; see the notes after them.", "structure": {"cell": {"a": 4.593, "c": 7.637}, "sites": [["Ca", "2a", 0, 0, 0], ["Hg", "2b", "1/3", "2/3", 0.2147], ["Ge", "2b", "1/3", "2/3", 0.8021]], "relaxed_in": "r²SCAN", "starting_structure": "a calculated one, made by putting other elements into a structure from the Materials Project or the Crystallography Open Database and relaxing it with the learned potential PET-OMat"}, "values": {"sites": {"Ca": {"Vzz_1e21_V_per_m2": 0.44, "asymmetry": 0.0, "isotope": "43Ca", "quadrupole_coupling_size_MHz": 0.436, "highest_NQR_line_MHz": 0.093}, "Hg": {"Vzz_1e21_V_per_m2": 21.6, "asymmetry": 0.0, "Vzz_axis": "along c", "isotope": "201Hg", "quadrupole_coupling_size_MHz": 202, "highest_NQR_line_MHz": 101}, "Ge": {"Vzz_1e21_V_per_m2": 0.58, "asymmetry": 0.0, "isotope": "73Ge", "quadrupole_coupling_size_MHz": 2.76, "highest_NQR_line_MHz": 0.459}}}, "ground_state": {"method": "r²SCAN", "program": "dft", "energy_above_hull_meV_per_atom": 0, "magnetic_order": "none"}, "notes_on_the_results": {"notes": ["At Ca and Ge, a coarser mesh of k-points may change the gradient by up to a quarter, or by 0.04 × 10²¹ V/m² where it is small.", "The remaining notes are on the crystal's structure and ground state.", "Learned potentials relaxed some other structures of this formula and put them higher, and DFT didn't calculate them, so one may still be lower."]}, "run_times": {"this_property": ["r²SCAN single point with electric field gradients (6 atoms, 3,564 k-points): 1.8 min on 4 vCPUs (Intel Xeon).", "r²SCAN single point with electric field gradients on a coarser k-mesh as a check (6 atoms, 1,764 k-points): 52 s on 4 vCPUs (Intel Xeon).", "Together these used 10 vCPU-minutes."]}}